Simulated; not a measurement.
{"formula": "VMo2O6", "space_group": "P4_2/mnm", "property": "orbital make-up of the electronic states", "method": {"name": "r²SCAN+U (U = 1 eV on V and 2.7 eV on Mo), with Löwdin's projections of the states", "program": "our DFT code", "known_error": "In our tests on eleven compounds of Cr to Ni, VASP's U, which acts on other orbitals than our DFT code's, gave the d states 1 to 9 points more of the valence edge, in one made the lowest empty state another band's, and moved the d states' centre up by up to 0.4 eV and the anion's p down by up to 0.6 in the five where those were compared, while another choice of orbitals often changes a share by 10 to 60% of itself."}, "notes": ["Our DFT code projects the states on free atoms' orbitals, made orthogonal by Löwdin's method, and our own script averages over energy, so counts and shares are approximate.", "A shell's centre is the mean energy of the middle 80% of its filled states, over all its element's atoms, and its marks are the means around their 10% and 90% points. Its count includes its share of the bonds, so a formally empty shell has one too.", "What a shell has below the lowest energy that is counted, as in the 2s bands of N, O and F, is left out, so its count can be short.", "Energies are from the Fermi level, and states are counted down to −12 eV. A shell may have gaps between its marks, so its centre is a mean and needn't be a level. Weight in a distant band can pull a mark far out, and the centre too.", "The U lowers the filled states of the shell that it acts on and raises the empty ones, so these figures depend on its size.", "Densities of states are of both spins, and are converged to about 5%, except beside narrow peaks and in dips. Those at the Fermi level are averaged over about 0.1 eV, so beside a steep edge they take in its tail.", "The rest of the states lies in shells that aren't named, such as most elements' outer s, or in no orbital, as between the atoms. Most metals' empty p shells aren't projected on, so their neighbours' counts and shares take in part of that weight.", "The remaining notes are on the crystal's structure and ground state.", "r²SCAN+U can choose the wrong magnetic order, or give one to a crystal that really has none.", "A U can give moments to a compound with one d electron that really has none, as it does the metal SrVO₃, and VO₂, whose ions really pair."], "caution": "The crystal's structure or ground state is in some doubt; see the notes after the results.", "values": {"filled_shells": {"V 3d": {"electrons_per_atom": 2.9, "centre_eV": -3.4, "lower_mark_eV": -6.5, "upper_mark_eV": -0.7}, "Mo 4d": {"electrons_per_atom": 3.7, "centre_eV": -4.1, "lower_mark_eV": -7.1, "upper_mark_eV": -0.6}, "O 2p": {"electrons_per_atom": 4.9, "centre_eV": -4.45, "lower_mark_eV": -6.6, "upper_mark_eV": -2.4}}, "states_at_the_fermi_level_per_eV_per_atom": 0.2, "mean_states_per_eV_per_atom_in_ranges_from_the_fermi_level": {"−1.5 to 0 eV": 0.34, "−0.3 to 0 eV": 0.22, "0 to 0.3 eV": 0.19, "0 to 1.5 eV": 0.21}, "shares_at_the_fermi_level_percent": {"Mo 4d": 45, "V 3d": 29, "O 2p": 24, "the rest": 2}, "states_at_the_fermi_level_per_eV_per_atom_of_its_element": {"V 3d": 0.51, "Mo 4d": 0.4, "O 2p": 0.071}}, "structure": {"cell": {"a": 4.587, "c": 9.382}, "sites": [["V", "2a", 0, 0, 0], ["Mo", "4e", 0, 0, 0.333], ["O", "4f", 0.2933, 0.2933, 0], ["O", "8j", 0.3047, 0.3047, 0.3365]], "relaxed_in": "r²SCAN+U (U = 1 eV on V and 2.7 eV on Mo)", "starting_structure": "a calculated one from the Alexandria database"}, "ground_state": {"method": "r²SCAN+U", "program": "our DFT code", "energy_above_hull_meV_per_atom": 11, "magnetic_order": "ferromagnetic"}, "notes_on_the_results": {"notes": ["Within 1.5 eV of the Fermi level the density of states, per eV and atom and averaged over about 0.1 eV, is highest (0.61) at −1.05 eV. It stays above half of that from −1.28 to −0.63 eV. Within 1.5 eV of the Fermi level it is lowest (0.13) at the lower end of that range.", "The remaining notes are on the crystal's structure and ground state.", "The gap depends on the magnetic order: on the k-points of the final runs in r²SCAN+U, an order with opposed spins at +17.0 meV per V or Mo atom has a gap of about 0.4 eV, where the given order has none.", "The electrons with a U may settle in several states, and this is the lowest that a search found in this cell.", "The crystal comes out as a metal with its U, which suits insulators: a U favours moments, and an order of charges or orbitals that would open a gap can be missed.", "A U works against bonds between atoms of Mo or W, and favours moments in their place: in our tests with r²SCAN, it removed the pairs of MoO₂'s measured structure, and took the real La₂Mo₂O₇ from 9 to 67 meV per atom above the hull. Here such atoms have moments and lie near enough to bond, so those moments, the structure and any gap may be false, and the crystal may seem more stable than it is."]}, "run_times": {"this_property": ["Our DFT code, r²SCAN+U single point with density of states (18 atoms, 256 k-points, 1,372-point k-mesh for the density of states, spin-polarised): 54 s on 16 vCPUs (AMD EPYC)."]}}